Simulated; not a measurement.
{"formula": "Ba3Lu4O9", "space_group": "R32", "property": "point defect", "of": {"defect": "Ba vacancy", "site": ["Ba", "6c", 0, 0, 0.4183]}, "method": {"name": "r²SCAN supercell at one k-point, searched from several starting structures in PBEsol, corrected for its size, and set against HSE06's band edges", "program": "VASP 6.6.1, with our DFT code for the band edges and the permittivity, and pydefect 0.10.1 for the correction", "known_error": "This sort of defect wasn't checked systematically, but donors' levels deeper than 0.1 eV were 0.4 eV from measured ones on average, and anion vacancies' 0.6 eV; formation energies were 0.5 eV off for Schottky and Frenkel pairs, nearly all in halides, and a like calculation of neutral oxygen vacancies was 0.8 eV off."}, "notes": ["Only the nearest neighbours are listed, so longer bonds may be left out.", "The remaining notes are on the crystal's structure and ground state.", "The gap in r²SCAN is typically 20 to 30% too narrow, by our tests."], "caution": "Some of these results are doubtful; see the notes after them.", "values": {"stable_charges": null, "transition_levels": null, "formation_energy_with_fermi_level_at_valence_band_top_eV": null, "formation_energy_with_fermi_level_in_mid_gap_eV": null}, "structure": {"cell": {"a": 5.999, "c": 24.889}, "sites": [["Ba", "3a", 0, 0, 0], ["Ba", "6c", 0, 0, 0.4183], ["Lu", "6c", 0, 0, 0.157], ["Lu", "6c", 0, 0, 0.2819], ["O", "9d", 0.5498, 0, 0], ["O", "18f", 0.0121, 0.4611, 0.4436]], "relaxed_in": "r²SCAN", "starting_structure": "a calculated one from the Open Quantum Materials Database"}, "ground_state": {"method": "r²SCAN", "program": "our DFT code", "energy_above_hull_meV_per_atom": 8, "magnetic_order": "none"}, "notes_on_the_results": {"notes": ["Charges from +2 to −2 were calculated, in a supercell of 64 atoms whose images lie 10.8 Å apart. There, at one mean-value k-point, away from Γ, VASP relaxed 33 defect structures with PBEsol, and then, with r²SCAN, the best at each charge that the defect held. A relaxation stops, often at its first step in the second functional, once it is predicted to gain under 4 meV more in the first or 8 meV in the second, and that gain is counted. One that runs out of steps may have up to 50 meV left. The size correction (after Kumagai and Oba) uses a static permittivity of 21 to 58 by axis. Of two sites it is on the one that is lowest at a charge of −2, by 0.84 eV in PBEsol. Its other charges were started only there, and on another site its levels may differ.", "The band edges are HSE06's, by our DFT code, 4.7 eV apart. Aligned by the mean electrostatic potential, HSE06's valence-band top lies 0.97 eV below r²SCAN's, and its conduction-band bottom 0.16 eV above r²SCAN's, whose gap is 3.57 eV with the supercell's settings. Unless it is said below, a deep level stays put while those edges move, so its depth changes by that edge's shift.", "The defect's levels aren't settled, since at a charge of −1 the whole cell rearranged. Started from the same rearrangement, the perfect supercell falls by 0.51 eV in PBEsol, so at the search's rough settings the crystal itself isn't stable.", "The study goes on without counting those runs of the defect, so none of the numbers below is settled. That leaves no calculated state at a charge of −1, though one there may be stable. It may lie far lower, so any formation energy below may be far too high, and any charge beyond those that were calculated is a guess. Started from the distortion around one of the defect's states, the perfect supercell falls by 0.52 eV in PBEsol, and each state's energy may hold a gain of that kind. r²SCAN also puts Lu's 4f levels so high that they would take a hole that belongs elsewhere. As the Fermi level rises through the gap, the defect's charge goes from +2 to 0, then −2. (+2/0) isn't settled: at a charge of +1, its electron might trap itself in so polar a crystal, and no distortion that would trap it was calculated. Whatever that state's energy, the charges +2 and 0 cross 0.28 eV above the valence-band top and 4.42 eV below the conduction-band bottom. The charge of 0 may not be stable at all, since the state at a charge of +1 may lie lower. (0/−2) isn't settled: at a charge of −1, not every starting structure settled in the search for a distortion that traps its hole. Whatever that state's energy, the charges 0 and −2 cross 0.52 eV above the valence-band top and 4.18 eV below the conduction-band bottom. The charge of 0 may not be stable at all, since the state at a charge of −1 may lie lower.", "At a charge of −2, its 9 nearest O (at first 2.75 to 3.33 Å away) move by up to 0.6 Å outwards and 0.3 Å inwards. At a charge of 0, one O atom nearby moves 1.9 Å, and then has 1 O at 1.52 Å. At a charge of +2, one O atom nearby moves 2.0 Å towards the site, and then has 2 O at 1.48 to 1.52 Å.", "Formation energy, not settled: −0.06 eV with the Fermi level in mid-gap (3.05 eV at the valence-band top and −4.75 eV at the conduction-band bottom), under the conditions of growth that favour the defect most, with a chemical potential, counted from the element at 0 K, of −4.48 eV for Ba, in equilibrium with O₂ gas at 1000 K and 1 bar and solid BaLu₂O₄ from the Materials Project. Under the conditions that favour it least, it costs 4.48 eV more. Where the energy is below zero, the defect would form until it had moved the Fermi level.", "At a charge of +2, 0, −1 and −2 at least one starting structure didn't settle, or rearranged the whole cell, and is left out. At a charge of 0 or above, the vacancy's holes can bond the anions around it in many ways. So further starting structures brought those anions together, or moved one towards the empty site. The most promising new structures, if any, were also relaxed in r²SCAN, and count where it finds them clearly lower. A still lower one isn't ruled out. Not every starting structure settled in the search for a distortion that traps a hole at a charge of −2, so a lower state at a charge of −1 may have been missed.", "These further numbers aren't settled. At a charge of −1 the search for a trapped hole found one that is bound by 0.61 eV, but only 18% of it lies on its leading atom. The distortion that traps the hole costs 0.51 eV, so that its light would peak at 3.58 eV. With a calculated band mass of 0.6 free-electron masses, a hydrogen-like model would bind the electron at a charge of +1 by roughly 0.037 eV. With a calculated band mass of 1.1 free-electron masses, a hydrogen-like model would bind the hole at a charge of −1 by roughly 0.066 eV.", "The remaining notes are on the crystal's structure and ground state.", "The crystal lies 8 meV per atom above another structure of this formula, one from the Materials Project in space group R3."]}, "run_times": {"this_property": ["Our DFT code, r²SCAN single point (16 atoms, 49 k-points): 8 s on 4 vCPUs (AMD EPYC).", "Our DFT code, HSE06 single point with band energies (16 atoms, 25 k-points, bands at 4 k-points): 2.3 min on 16 vCPUs (Intel Xeon).", "Our DFT code, r²SCAN single point with band energies (16 atoms, 108 k-points, bands at 4 k-points): 12 s on 4 vCPUs (AMD EPYC).", "Our DFT code, r²SCAN DFPT Γ-point phonons, permittivity and Born charges with their ground state (16 atoms, 49 k-points, further k-points of its own for the field's response): 56 s on 16 vCPUs (AMD EPYC).", "pydefect, finite-size charge corrections, 35 runs: 1 to 6 s each on 4 vCPUs (AMD EPYC), summing to 1.8 min.", "Its runs, timed or not, include those on the perfect crystal, and any on an element, but not those behind its hull of competing phases."]}}